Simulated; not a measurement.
{"formula": "TmAgHfS4", "space_group": "Imma", "property": "electric field gradients and quadrupole couplings", "method": {"name": "r²SCAN", "program": "our DFT code", "known_error": "In our tests on 74 crystals, 83 quadrupole couplings of various elements lay typically 10% from the measured ones, and within 25% four times in five, though small ones can be far off."}, "notes": ["The gradients are for atoms at rest. Vzz is the tensor's principal value of largest size. A coupling is the size of eQVzz/h, for the isotope's tabulated quadrupole moment Q (Stone, IAEA, INDC(NDS)-0833, 2021). A site's number counts its element's sites in the structure's order.", "Spin–orbit coupling is left out, which can move the gradients at and beside Hf. In our tests it moved some heavy elements' by next to nothing, and Bi's in Bi₂Se₃ by over half.", "Any hyperfine field from the 4f moments of Tm is left out.", "The remaining notes are on the crystal's structure and ground state.", "Tm is calculated as trivalent, with its 4f electrons held in the core, so their moment and levels are left out. Its PAW file is pslibrary's, regenerated with an added f projector that was set by agreement with VASP.", "Tm's empty 4f level may really lie below the conduction band, and narrow the gap.", "r²SCAN puts Cu's and Ag's filled d levels too high, so such a compound's gap is typically 0.6 to 1.1 eV too narrow, and can close.", "The ground state's values with spin–orbit coupling are our DFT code's without it, plus the changes that VASP finds in r²SCAN, since our DFT code can't add it with our PAW files that hold 4f electrons in the core."], "caution": "Some of these results are doubtful; see the notes after them.", "structure": {"cell": {"a": 7.559, "b": 7.806, "c": 10.913}, "sites": [["Ag", "4e", 0, 0.25, 0.6275], ["Tm", "4a", 0, 0, 0], ["Hf", "4c", 0.25, 0.25, 0.25], ["S", "8h", 0, 0.0259, 0.2473], ["S", "8i", 0.2403, 0.25, 0.0179]], "relaxed_in": "r²SCAN", "starting_structure": "a calculated one from the Alexandria database"}, "values": {"sites": {"Ag": {"Vzz_1e21_V_per_m2": 0.49, "asymmetry": 0.44}, "Tm": {"Vzz_1e21_V_per_m2": null}, "Hf": {"Vzz_1e21_V_per_m2": -8.56, "asymmetry": 0.29, "isotope": "177Hf", "quadrupole_coupling_size_MHz": 698, "highest_NQR_line_MHz": 148}, "S1": {"Vzz_1e21_V_per_m2": -2.83, "asymmetry": 0.8, "Vzz_axis": "towards a neighbouring Tm", "isotope": "33S", "quadrupole_coupling_size_MHz": 4.75, "highest_NQR_line_MHz": 2.61}, "S2": {"Vzz_1e21_V_per_m2": 2.9, "asymmetry": 0.33, "Vzz_axis": "at 21° to its shortest bond (to Ag)", "isotope": "33S", "quadrupole_coupling_size_MHz": 4.87, "highest_NQR_line_MHz": 2.48}}}, "ground_state": {"method": "r²SCAN", "program": "our DFT code", "energy_above_hull_meV_per_atom": 0, "magnetic_order_without_4f_moments": "none"}, "notes_on_the_results": {"notes": ["In 10²¹ V/m², Vzz comes out as +6.72 (asymmetry 0.96) at Tm. That isn't given as a value, since the 4f electrons are frozen as a round shell, which leaves out their own gradient.", "By Löwdin's projections, S1's p orbital along the axis of Vzz holds 1.62 electrons, and the two across it 1.58 each on average; S2's p orbital along the axis of Vzz holds 1.59 electrons, and the two across it 1.61 each on average. These counts move charge from anions to cations, so they compare only between sites with like neighbours, and to about 0.03 electron. In our tests an imbalance of under 0.2 electron followed the gradient poorly.", "Where the asymmetry is near 1, Vzz's sign and axis say little."]}, "run_times": {"this_property": ["Our DFT code, r²SCAN single point with electric field gradients (14 atoms, 5×5×5 k-mesh): 16 s on 4 vCPUs (Intel Xeon).", "Our DFT code, r²SCAN single point (14 atoms, 5×5×5 k-mesh): 21 s on 4 vCPUs (Intel Xeon).", "Together these used 2.5 vCPU-minutes."]}}